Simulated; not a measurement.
{"formula": "Tl2Bi2USe6", "space_group": "C2/m", "property": "magnetic ordering temperature, exchange couplings and magnons", "method": {"name": "r²SCAN+rVV10 fit to collinear orders' energies, with a classical Monte Carlo", "program": "The DFT code and UppASD 6.0.2", "known_error": "Our tests had too few crystals with such spins to give its error."}, "notes": ["The couplings are from the energies of collinear orders, with the relaxed crystal held. 10 runs were made, in cells of up to 22 atoms. The k-meshes have 30 to 32 points.", "The Curie–Weiss temperature is much rougher than an ordering temperature, and can have the wrong sign where couplings compete.", "With the same couplings, quantum spins S would have mean-field and Curie–Weiss temperatures (S + 1)/S times as large as these classical ones.", "The remaining notes are on the crystal's structure and ground state.", "A partly filled 5f shell has several states in r²SCAN, and a calculation can end in one that is up to 0.1 eV per atom above the lowest, with another gap and another ranking of the magnetic orders.", "The ground state's moments on uranium are the spins alone, without the orbital moments that spin–orbit coupling brings. The real moments on uranium, and their order, may be quite different, or they may vanish.", "r²SCAN puts the filled 5f levels of uranium too high and the empty ones too low, so the real gap may be much wider than r²SCAN's.", "The ground state's band edges weren't searched for again with spin–orbit coupling, so its gap with that may be too wide. The ground state's two gaps alone don't show whether spin–orbit coupling has inverted the bands.", "With spin–orbit coupling a gap in r²SCAN+rVV10 is usually too narrow, unless the bands are inverted, so it needn't be nearer the real one than the gap without.", "r²SCAN+rVV10 can choose the wrong magnetic order, or give one to a crystal that really has none."], "caution": "Some of these results are doubtful; see the notes after them.", "structure": {"cell": {"a": 7.277, "b": 12.606, "c": 7.983, "beta": 108.11}, "sites": [["Tl", "4g", 0, 0.1683, 0], ["Bi", "4h", 0, 0.3309, 0.5], ["U", "2c", 0, 0, 0.5], ["Se", "4i", 0.2519, 0, 0.2886], ["Se", "8j", 0.2362, 0.1611, 0.7134]], "relaxed_in": "r²SCAN+rVV10", "starting_structure": "a calculated one from the Alexandria database"}, "values": {"neel_temperature_K": null}, "ground_state": {"method": "r²SCAN+rVV10", "program": "dft", "energy_above_hull_meV_per_atom": 20, "magnetic_order": "antiferromagnetic"}, "notes_on_the_results": {"notes": ["The fit is too poor for any of the figures below to be given as a value. Such a misfit comes from couplings of more than two spins, from orbitals that are filled differently in different orders, or from longer couplings than could be fitted.", "They are fitted to E = −Σ J e·e over pairs of unit vectors, so a positive J favours parallel spins. There are 4 couplings, out to 9.0 Å, which take in those of longer bonds. Of the couplings, 3 are too small to tell from none, and taken as none. The fit misses the energies by 0.30 meV per spin, where those energies span 1.5 meV per spin. The spins are U 2.0 μB, by the orders' net moments. Spin–orbit coupling is left out, and the functional describes the f moments of U badly, so what follows may be far from the truth.", "The chief couplings in meV, each with the first atom's number of such neighbours and how their spins lie: U–U −0.29 (4 at 7.28 Å, opposed).", "All of one atom's couplings add up to: U +1.17 meV. In such a sum each counts as positive where it favours this order. In the model, parallel spins lie 1.2 meV per spin above this order, with the structure held.", "In the model this order is stable against every small turn, so no spiral, canting or other order lies lower.", "In a classical Monte Carlo (UppASD) it orders at 1.9 K, against 4.5 K in mean field. In one direction its order has next to no stiffness, since its layers or chains are hardly coupled or since couplings cancel, and a lone layer or chain of such spins never quite orders. So the Monte Carlo's figure is only an estimate: the temperature at which the order spreads across the finite sample that was simulated, or across one of its layers. Whether and where the real crystal orders would depend on its anisotropy and on quantum fluctuations, which are left out. The Curie–Weiss temperature is −4.5 K for these classical spins.", "Magnons, by UppASD's linear spin-wave theory without anisotropy: their band is 1.2 meV wide, and long waves travel at 1.1 km/s in the fastest direction. The long waves' speed in the slowest direction couldn't be settled.", "The remaining notes are on the crystal's structure and ground state.", "The spins lie 7.3 Å or more apart and hardly couple, so they would be paramagnetic at all but the lowest temperatures."]}, "run_times": {"this_property": ["r²SCAN+rVV10 single point, 10 runs (22 atoms, spin-polarised): from 16 s (30 k-points) to 71 s (32 k-points) on 16 vCPUs, summing to 6.1 min.", "UppASD, classical Heisenberg Monte Carlo temperature scan with the model's ground state and spin waves (2 spins and 4 couplings per cell, supercells of some thousands of spins): 30 s on 16 vCPUs (AMD EPYC).", "Together these used 1.8 vCPU-hours."]}}